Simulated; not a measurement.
{"series": "Br on O in SnO₂", "what_changes": "the dopant's concentration, and with it the shape of its ordered array", "about": "These values are gathered from the members' own records, and the series may have further members that aren't given here. A pair of members is compared in the methods that have both. The methods disagree on it if two put it in opposite orders, each by more than any stated margin, and it's otherwise too close to tell if one is within that margin. Signs are counted likewise. A percentage is null where the mean size is within the margin. Agreement between methods doesn't show that they're right.", "quantities": [{"quantity": "free electrons for each dopant, with holes negative", "methods_and_checks": ["Plane-wave PAW calculations in VASP 6.6.1 (our patched build) of ordered supercells with the undoped lattice, on r²SCAN's structures (with rVV10 in a layered host), with no spin–orbit coupling. Our own script unfolds their bands onto the host's."], "members": [{"member": "1.04% of the O sites (5.7×10²⁰ cm⁻³)", "note": "Another site or form lies close, and the other methods might prefer it.", "r²SCAN": 1.0, "TASK": 1.0, "LAK": 1.0}, {"member": "2.08% of the O sites (1.1×10²¹ cm⁻³)", "note": "It lowers its site's symmetry to the point group m. Another site or form lies close, and the other methods might prefer it.", "HSE06": 1.0, "r²SCAN": 1.0, "TASK": 1.0, "LAK": 1.0}, {"member": "3.12% of the O sites (1.7×10²¹ cm⁻³)", "note": "It lowers its site's symmetry to the point group m. Another site or form lies close, and the other methods might prefer it.", "HSE06": 1.0, "r²SCAN": 1.0, "TASK": 1.0, "LAK": 1.0}], "agreement": {"margin": 0.15, "all methods": {"on_each_member's_sign": {"agree": 3, "disagree": 0}, "on_each_pair's_order": {"agree": 0, "disagree": 0, "too_close_to_tell": 3}}, "TASK against r²SCAN": {"on_each_member's_sign": {"agree": 3, "disagree": 0}, "on_each_pair's_order": {"agree": 0, "disagree": 0, "too_close_to_tell": 3}, "mean_difference": 0.0, "mean_absolute_difference_as_percent_of_the_mean_size": 0.0, "mean_absolute_difference_in_changes_between_members_as_percent_of_their_mean_size": null}, "LAK against r²SCAN": {"on_each_member's_sign": {"agree": 3, "disagree": 0}, "on_each_pair's_order": {"agree": 0, "disagree": 0, "too_close_to_tell": 3}, "mean_difference": 0.0, "mean_absolute_difference_as_percent_of_the_mean_size": 0.0, "mean_absolute_difference_in_changes_between_members_as_percent_of_their_mean_size": null}, "HSE06 against r²SCAN": {"on_each_member's_sign": {"agree": 2, "disagree": 0}, "on_each_pair's_order": {"agree": 0, "disagree": 0, "too_close_to_tell": 1}, "mean_difference": 0.0, "mean_absolute_difference_as_percent_of_the_mean_size": 0.0, "mean_absolute_difference_in_changes_between_members_as_percent_of_their_mean_size": null}}}, {"quantity": "the change in the gap between the host's band edges, at the undoped lattice, in eV", "methods_and_checks": ["Plane-wave PAW calculations in VASP 6.6.1 (our patched build) of ordered supercells with the undoped lattice, on r²SCAN's structures (with rVV10 in a layered host), with no spin–orbit coupling. Our own script unfolds their bands onto the host's. None of these functionals has the carriers' dynamical screening, which narrows a real doped crystal's gap, and only the hybrid has part of their exchange. The gap's narrowing by carriers missed our check: for Si in β-Ga₂O₃ and Zn in GaAs, HSE06 gave only about 12% of that inferred from measurements, and the meta-GGAs about 5%. For 11 isovalent dopants in tetrahedral hosts and In₂O₃, HSE06's change of gap, with the lattice free, always had the measured sign, and a median error of 0.02 eV, or 18% (15 to 34% in the meta-GGAs). It missed our check on the differences between one host's dopants. The array's shape matters. For 147 dopants in two shapes of cell, scaled to one concentration, r²SCAN's change of gap differed by a median of 0.012 eV (28% of it), and for one in ten by over 0.04 eV, or more than its own size. The edges are the host's own, at Γ and at Γ, and each is the mean of any states that the dopant splits, at one k-point of the cell. Its own states, a split-off one or another valley may lie further into the gap."], "members": [{"member": "1.04% of the O sites (5.7×10²⁰ cm⁻³)", "note": "Another site or form lies close, and the other methods might prefer it.", "r²SCAN": -0.013, "TASK": -0.034, "LAK": -0.007}, {"member": "2.08% of the O sites (1.1×10²¹ cm⁻³)", "note": "It lowers its site's symmetry to the point group m. Another site or form lies close, and the other methods might prefer it.", "HSE06": -0.105, "r²SCAN": 0.019, "TASK": -0.018, "LAK": 0.025}, {"member": "3.12% of the O sites (1.7×10²¹ cm⁻³)", "note": "It lowers its site's symmetry to the point group m. Another site or form lies close, and the other methods might prefer it.", "HSE06": -0.183, "r²SCAN": 0.006, "TASK": -0.062, "LAK": 0.017}], "agreement": {"margin": 0.01, "all methods": {"on_each_member's_sign": {"agree": 0, "disagree": 2, "too_close_to_tell": 1}, "on_each_pair's_order": {"agree": 1, "disagree": 1, "too_close_to_tell": 1}}, "TASK against r²SCAN": {"on_each_member's_sign": {"agree": 1, "disagree": 1, "too_close_to_tell": 1}, "on_each_pair's_order": {"agree": 2, "disagree": 1}, "mean_difference": -0.042, "mean_absolute_difference_as_percent_of_the_mean_size": 331.6, "mean_absolute_difference_in_changes_between_members_as_percent_of_their_mean_size": 146.9}, "LAK against r²SCAN": {"on_each_member's_sign": {"agree": 1, "disagree": 0, "too_close_to_tell": 2}, "on_each_pair's_order": {"agree": 2, "disagree": 0, "too_close_to_tell": 1}, "mean_difference": 0.00767, "mean_absolute_difference_as_percent_of_the_mean_size": 60.5, "mean_absolute_difference_in_changes_between_members_as_percent_of_their_mean_size": 15.6}, "HSE06 against r²SCAN": {"on_each_member's_sign": {"agree": 0, "disagree": 1, "too_close_to_tell": 1}, "on_each_pair's_order": {"agree": 1, "disagree": 0}, "mean_difference": -0.157, "mean_absolute_difference_as_percent_of_the_mean_size": 1252.0, "mean_absolute_difference_in_changes_between_members_as_percent_of_their_mean_size": 500.0}}}, {"quantity": "the change in the gap once the lattice is free, in eV", "methods_and_checks": ["Plane-wave PAW calculations in VASP 6.6.1 (our patched build) of ordered supercells with the undoped lattice, on r²SCAN's structures (with rVV10 in a layered host), with no spin–orbit coupling. Our own script unfolds their bands onto the host's. None of these functionals has the carriers' dynamical screening, which narrows a real doped crystal's gap, and only the hybrid has part of their exchange. The gap's narrowing by carriers missed our check: for Si in β-Ga₂O₃ and Zn in GaAs, HSE06 gave only about 12% of that inferred from measurements, and the meta-GGAs about 5%. For 11 isovalent dopants in tetrahedral hosts and In₂O₃, HSE06's change of gap, with the lattice free, always had the measured sign, and a median error of 0.02 eV, or 18% (15 to 34% in the meta-GGAs). It missed our check on the differences between one host's dopants. The array's shape matters. For 147 dopants in two shapes of cell, scaled to one concentration, r²SCAN's change of gap differed by a median of 0.012 eV (28% of it), and for one in ten by over 0.04 eV, or more than its own size. The edges are the host's own, at Γ and at Γ, and each is the mean of any states that the dopant splits, at one k-point of the cell. Its own states, a split-off one or another valley may lie further into the gap. To that is added the undoped host's change of gap, in r²SCAN, under the strain that would free the doped cell."], "members": [{"member": "1.04% of the O sites (5.7×10²⁰ cm⁻³)", "note": "Another site or form lies close, and the other methods might prefer it.", "r²SCAN": -0.165, "TASK": -0.186, "LAK": -0.158}, {"member": "2.08% of the O sites (1.1×10²¹ cm⁻³)", "note": "It lowers its site's symmetry to the point group m. Another site or form lies close, and the other methods might prefer it.", "HSE06": -0.402, "r²SCAN": -0.277, "TASK": -0.315, "LAK": -0.271}, {"member": "3.12% of the O sites (1.7×10²¹ cm⁻³)", "note": "It lowers its site's symmetry to the point group m. Another site or form lies close, and the other methods might prefer it.", "HSE06": -0.609, "r²SCAN": -0.42, "TASK": -0.488, "LAK": -0.409}], "agreement": {"margin": 0.01, "all methods": {"on_each_member's_sign": {"agree": 3, "disagree": 0}, "on_each_pair's_order": {"agree": 3, "disagree": 0}}, "TASK against r²SCAN": {"on_each_member's_sign": {"agree": 3, "disagree": 0}, "on_each_pair's_order": {"agree": 3, "disagree": 0}, "mean_difference": -0.0423, "mean_absolute_difference_as_percent_of_the_mean_size": 14.7, "mean_absolute_difference_in_changes_between_members_as_percent_of_their_mean_size": 18.4}, "LAK against r²SCAN": {"on_each_member's_sign": {"agree": 3, "disagree": 0}, "on_each_pair's_order": {"agree": 3, "disagree": 0}, "mean_difference": 0.008, "mean_absolute_difference_as_percent_of_the_mean_size": 2.8, "mean_absolute_difference_in_changes_between_members_as_percent_of_their_mean_size": 2.0}, "HSE06 against r²SCAN": {"on_each_member's_sign": {"agree": 2, "disagree": 0}, "on_each_pair's_order": {"agree": 1, "disagree": 0}, "mean_difference": -0.157, "mean_absolute_difference_as_percent_of_the_mean_size": 45.1, "mean_absolute_difference_in_changes_between_members_as_percent_of_their_mean_size": 44.8}}}, {"quantity": "the Fermi level's depth into the conduction band, in eV", "methods_and_checks": ["Plane-wave PAW calculations in VASP 6.6.1 (our patched build) of ordered supercells with the undoped lattice, on r²SCAN's structures (with rVV10 in a layered host), with no spin–orbit coupling. Our own script unfolds their bands onto the host's. The rise of the absorption edge, or of the Fermi level over the valence edge, missed our check: for 10 donors in oxides and GaN, HSE06's was always above the measured one, by a median of 0.24 eV, or 82%, and the meta-GGAs' by 0.23 to 0.29 eV. It had the right order in 39 of the 41 pairs of one lab's samples that differ by over 0.05 eV. Between two shapes of cell, for 120 donors and acceptors in r²SCAN, the dopant's effect on the Fermi level differed by a median of 0.006 eV (2% of its depth), and for one in ten by over 0.04 eV (9%). Its effect on the mass differed by under 4% of the mass for nine in ten."], "members": [{"member": "1.04% of the O sites (5.7×10²⁰ cm⁻³)", "note": "Another site or form lies close, and the other methods might prefer it.", "r²SCAN": 0.891, "TASK": 0.818, "LAK": 0.852}, {"member": "2.08% of the O sites (1.1×10²¹ cm⁻³)", "note": "It lowers its site's symmetry to the point group m. Another site or form lies close, and the other methods might prefer it.", "HSE06": 1.352, "r²SCAN": 1.291, "TASK": 1.21, "LAK": 1.247}, {"member": "3.12% of the O sites (1.7×10²¹ cm⁻³)", "note": "It lowers its site's symmetry to the point group m. Another site or form lies close, and the other methods might prefer it.", "HSE06": 1.626, "r²SCAN": 1.539, "TASK": 1.457, "LAK": 1.493}], "agreement": {"margin": 0.03, "all methods": {"on_each_member's_sign": {"agree": 3, "disagree": 0}, "on_each_pair's_order": {"agree": 3, "disagree": 0}}, "TASK against r²SCAN": {"on_each_member's_sign": {"agree": 3, "disagree": 0}, "on_each_pair's_order": {"agree": 3, "disagree": 0}, "mean_difference": -0.0787, "mean_absolute_difference_as_percent_of_the_mean_size": 6.3, "mean_absolute_difference_in_changes_between_members_as_percent_of_their_mean_size": 1.4}, "LAK against r²SCAN": {"on_each_member's_sign": {"agree": 3, "disagree": 0}, "on_each_pair's_order": {"agree": 3, "disagree": 0}, "mean_difference": -0.043, "mean_absolute_difference_as_percent_of_the_mean_size": 3.5, "mean_absolute_difference_in_changes_between_members_as_percent_of_their_mean_size": 1.1}, "HSE06 against r²SCAN": {"on_each_member's_sign": {"agree": 2, "disagree": 0}, "on_each_pair's_order": {"agree": 1, "disagree": 0}, "mean_difference": 0.074, "mean_absolute_difference_as_percent_of_the_mean_size": 5.2, "mean_absolute_difference_in_changes_between_members_as_percent_of_their_mean_size": 10.5}}}, {"quantity": "the electrons' optical mass, in free electron masses", "methods_and_checks": ["Plane-wave PAW calculations in VASP 6.6.1 (our patched build) of ordered supercells with the undoped lattice, on r²SCAN's structures (with rVV10 in a layered host), with no spin–orbit coupling. Our own script unfolds their bands onto the host's. The masses missed our check against measured plasma energies: for 10 pairs of host and dopant, HSE06's median error was 32%, and the meta-GGAs' 19 to 34%. In HSE06, Mo in In₂O₃ got no mass, and counts as a miss. P in Ge was within 1%, Sn in In₂O₃ about 10% too light, C in GaAs 45% too heavy, and Nb in SrTiO₃ 65% too light. Two labs' masses for Al in ZnO themselves differ by a factor of 1.8. Between two shapes of cell, for 120 donors and acceptors in r²SCAN, the dopant's effect on the Fermi level differed by a median of 0.006 eV (2% of its depth), and for one in ten by over 0.04 eV (9%). Its effect on the mass differed by under 4% of the mass for nine in ten."], "members": [{"member": "1.04% of the O sites (5.7×10²⁰ cm⁻³)", "note": "Another site or form lies close, and the other methods might prefer it.", "r²SCAN": 0.347, "TASK": 0.361, "LAK": 0.354}, {"member": "2.08% of the O sites (1.1×10²¹ cm⁻³)", "note": "It lowers its site's symmetry to the point group m. Another site or form lies close, and the other methods might prefer it.", "HSE06": 0.378, "r²SCAN": 0.406, "TASK": 0.414, "LAK": 0.409}, {"member": "3.12% of the O sites (1.7×10²¹ cm⁻³)", "note": "It lowers its site's symmetry to the point group m. Another site or form lies close, and the other methods might prefer it.", "HSE06": 0.435, "r²SCAN": 0.473, "TASK": 0.479, "LAK": 0.474}], "agreement": {"margin": 0.03, "all methods": {"on_each_member's_sign": {"agree": 3, "disagree": 0}, "on_each_pair's_order": {"agree": 3, "disagree": 0}}, "TASK against r²SCAN": {"on_each_member's_sign": {"agree": 3, "disagree": 0}, "on_each_pair's_order": {"agree": 3, "disagree": 0}, "mean_difference": 0.00933, "mean_absolute_difference_as_percent_of_the_mean_size": 2.3, "mean_absolute_difference_in_changes_between_members_as_percent_of_their_mean_size": 6.3}, "LAK against r²SCAN": {"on_each_member's_sign": {"agree": 3, "disagree": 0}, "on_each_pair's_order": {"agree": 3, "disagree": 0}, "mean_difference": 0.00367, "mean_absolute_difference_as_percent_of_the_mean_size": 0.9, "mean_absolute_difference_in_changes_between_members_as_percent_of_their_mean_size": 4.8}, "HSE06 against r²SCAN": {"on_each_member's_sign": {"agree": 2, "disagree": 0}, "on_each_pair's_order": {"agree": 1, "disagree": 0}, "mean_difference": -0.033, "mean_absolute_difference_as_percent_of_the_mean_size": 7.5, "mean_absolute_difference_in_changes_between_members_as_percent_of_their_mean_size": 14.9}}}, {"quantity": "the electrons' optical mass over that of the undoped host's rigid bands with as many, less one, in %", "methods_and_checks": ["Plane-wave PAW calculations in VASP 6.6.1 (our patched build) of ordered supercells with the undoped lattice, on r²SCAN's structures (with rVV10 in a layered host), with no spin–orbit coupling. Our own script unfolds their bands onto the host's. Between two shapes of cell, for 120 donors and acceptors in r²SCAN, the dopant's effect on the Fermi level differed by a median of 0.006 eV (2% of its depth), and for one in ten by over 0.04 eV (9%). Its effect on the mass differed by under 4% of the mass for nine in ten."], "members": [{"member": "1.04% of the O sites (5.7×10²⁰ cm⁻³)", "note": "Another site or form lies close, and the other methods might prefer it.", "r²SCAN": 1.0, "TASK": 1.0, "LAK": 1.0}, {"member": "2.08% of the O sites (1.1×10²¹ cm⁻³)", "note": "It lowers its site's symmetry to the point group m. Another site or form lies close, and the other methods might prefer it.", "HSE06": -2.0, "r²SCAN": 0.0, "TASK": 0.0, "LAK": 0.0}, {"member": "3.12% of the O sites (1.7×10²¹ cm⁻³)", "note": "It lowers its site's symmetry to the point group m. Another site or form lies close, and the other methods might prefer it.", "HSE06": 1.0, "r²SCAN": 4.0, "TASK": 4.0, "LAK": 4.0}], "agreement": {"margin": 8.0, "all methods": {"on_each_member's_sign": {"agree": 0, "disagree": 0, "too_close_to_tell": 3}, "on_each_pair's_order": {"agree": 0, "disagree": 0, "too_close_to_tell": 3}}, "TASK against r²SCAN": {"on_each_member's_sign": {"agree": 0, "disagree": 0, "too_close_to_tell": 3}, "on_each_pair's_order": {"agree": 0, "disagree": 0, "too_close_to_tell": 3}, "mean_difference": 0.0, "mean_absolute_difference_as_percent_of_the_mean_size": null, "mean_absolute_difference_in_changes_between_members_as_percent_of_their_mean_size": null}, "LAK against r²SCAN": {"on_each_member's_sign": {"agree": 0, "disagree": 0, "too_close_to_tell": 3}, "on_each_pair's_order": {"agree": 0, "disagree": 0, "too_close_to_tell": 3}, "mean_difference": 0.0, "mean_absolute_difference_as_percent_of_the_mean_size": null, "mean_absolute_difference_in_changes_between_members_as_percent_of_their_mean_size": null}, "HSE06 against r²SCAN": {"on_each_member's_sign": {"agree": 0, "disagree": 0, "too_close_to_tell": 2}, "on_each_pair's_order": {"agree": 0, "disagree": 0, "too_close_to_tell": 1}, "mean_difference": -2.5, "mean_absolute_difference_as_percent_of_the_mean_size": null, "mean_absolute_difference_in_changes_between_members_as_percent_of_their_mean_size": null}}}, {"quantity": "the rise of the vertical absorption edge with electrons, at the undoped lattice, in eV", "methods_and_checks": ["Plane-wave PAW calculations in VASP 6.6.1 (our patched build) of ordered supercells with the undoped lattice, on r²SCAN's structures (with rVV10 in a layered host), with no spin–orbit coupling. Our own script unfolds their bands onto the host's. None of these functionals has the carriers' dynamical screening, which narrows a real doped crystal's gap, and only the hybrid has part of their exchange. The rise of the absorption edge, or of the Fermi level over the valence edge, missed our check: for 10 donors in oxides and GaN, HSE06's was always above the measured one, by a median of 0.24 eV, or 82%, and the meta-GGAs' by 0.23 to 0.29 eV. It had the right order in 39 of the 41 pairs of one lab's samples that differ by over 0.05 eV."], "members": [{"member": "1.04% of the O sites (5.7×10²⁰ cm⁻³)", "note": "Another site or form lies close, and the other methods might prefer it.", "r²SCAN": 1.005, "TASK": 0.912, "LAK": 0.973}, {"member": "2.08% of the O sites (1.1×10²¹ cm⁻³)", "note": "It lowers its site's symmetry to the point group m. Another site or form lies close, and the other methods might prefer it.", "HSE06": 1.437, "r²SCAN": 1.501, "TASK": 1.385, "LAK": 1.464}, {"member": "3.12% of the O sites (1.7×10²¹ cm⁻³)", "note": "It lowers its site's symmetry to the point group m. Another site or form lies close, and the other methods might prefer it.", "HSE06": 1.676, "r²SCAN": 1.781, "TASK": 1.635, "LAK": 1.747}], "agreement": {"margin": 0.03, "all methods": {"on_each_member's_sign": {"agree": 3, "disagree": 0}, "on_each_pair's_order": {"agree": 3, "disagree": 0}}, "TASK against r²SCAN": {"on_each_member's_sign": {"agree": 3, "disagree": 0}, "on_each_pair's_order": {"agree": 3, "disagree": 0}, "mean_difference": -0.118, "mean_absolute_difference_as_percent_of_the_mean_size": 8.3, "mean_absolute_difference_in_changes_between_members_as_percent_of_their_mean_size": 6.8}, "LAK against r²SCAN": {"on_each_member's_sign": {"agree": 3, "disagree": 0}, "on_each_pair's_order": {"agree": 3, "disagree": 0}, "mean_difference": -0.0343, "mean_absolute_difference_as_percent_of_the_mean_size": 2.4, "mean_absolute_difference_in_changes_between_members_as_percent_of_their_mean_size": 0.6}, "HSE06 against r²SCAN": {"on_each_member's_sign": {"agree": 2, "disagree": 0}, "on_each_pair's_order": {"agree": 1, "disagree": 0}, "mean_difference": -0.0845, "mean_absolute_difference_as_percent_of_the_mean_size": 5.1, "mean_absolute_difference_in_changes_between_members_as_percent_of_their_mean_size": 14.6}}}, {"quantity": "the lattice's mean linear strain over the dopants' density, in Å³", "methods_and_checks": ["r²SCAN in VASP 6.6.1 (our patched build): the stress of an ordered supercell, relaxed at the undoped lattice, over the host's stiffness. Against measured lattices, for 17 dopants in Si, Ge, diamond, GaAs, GaSb and two oxides, the median error in the strain over the dopants' density was 0.25 Å³, or 9%, with every sign right, which passed our check. In those oxides, Nb's in SrTiO₃ was 1% too large, and Sn's in In₂O₃ 37% too small. It has no layered host."], "members": [{"member": "1.04% of the O sites (5.7×10²⁰ cm⁻³)", "note": "Another site or form lies close, and the other methods might prefer it.", "r²SCAN": 7.73}, {"member": "2.08% of the O sites (1.1×10²¹ cm⁻³)", "note": "It lowers its site's symmetry to the point group m. Another site or form lies close, and the other methods might prefer it.", "r²SCAN": 7.63}, {"member": "3.12% of the O sites (1.7×10²¹ cm⁻³)", "note": "It lowers its site's symmetry to the point group m. Another site or form lies close, and the other methods might prefer it.", "r²SCAN": 7.33}]}]}